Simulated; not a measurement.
{"material": "amorphous Ga₂O₃ on monolayer MoTe₂", "family": "amorphous insulators on monolayer channels", "design": {"channel": "MoTe2", "host": "Ga", "guest": null, "share": 0.2, "nitrogen": 0}, "what": "one periodic stack of amorphous Ga₂O₃ and monolayer MoTe₂, with two interfaces", "formula": "Ga68Mo12H8O106Te24", "method": "A stack is periodic, with one perfect trigonal prismatic sheet of 12 formula units between the two faces of a film of the insulator. The film was melted and quenched alone by the learned potential PET-MAD, with every mass set to 25 u, and four hydrogens on each face, which extra anions balance (two H₂O in an oxide). Restraints kept it within 21 Å, the anions apart, and each hydrogen on an anion near its face. That potential, with D3's dispersion, laid the sheet on the film and set the stack's height. Then r²SCAN+rVV10 relaxed its atoms for up to about eight steps at Γ, and r²SCAN at one other k-point lined up the sheet and the film's middle by the potentials at their atoms. The insulator's edges are medians over 6 cells of the glass alone, which PET-MAD quenched and r²SCAN relaxed. They are from PBE0 with 1/ε∞ of exact exchange, in one snapshot of PET-MAD's zero-point and 300 K vibrations. The sheet is cut from the 2H crystal, as r²SCAN+rVV10 relaxes that. Its edges are the free sheet's in HSE06, each moved as spin–orbit coupling moves r²SCAN's. The code is our DFT code, but for the crystal, the spin–orbit shifts and the glass's ε∞, which are VASP's.", "check_against_measurements": {"summary": "This method failed its check, against 20 barriers for holes by photoemission on MoS₂ and WS₂ of one or more layers. A change of insulator was 1.31 eV off (root mean square), where 0.5 was allowed and predicting no change gives 1.28. The values were 1.0 eV off, and the worst, one each of TiO₂ and ZnO, 2.5 eV. Three changes of channel on silica were 0.95 eV off, against 0.57. Six conduction edges by internal photoemission were from 0.4 eV too low to 1.4 eV too high. These figures are from before hydrogen was tethered to the anions in the melt. The channel's gap, which the barrier for electrons subtracts, is unchecked, as are the density, the permittivity and the bonds.", "properties": {}}, "caveats": ["The barriers rest on the dipoles of the film's faces, which the potential and the assumed amount of hydrogen set, and the standard errors leave that out. The potential feels no long-range field, and nothing keeps a film unpolarised. So a stack's barriers are for the film's middle, between faces whose own can differ by 2 eV. An insulator that is grown on a sheet may meet it quite differently, and its screening of the sheet's gap isn't included.", "A stack has a gap if r²SCAN gives it over 0.3 eV at its one k-point. The others are averaged in, and the mean is unsound if they are the majority.", "By our own rule, a cell is partly crystallised if its cations' strongest Bragg peak is over half a perfect crystal's. Glassy ones have 0.15 to 0.4 of it, and some lie between.", "The hybrid's gaps of these glasses can miss those of real films by about 2 eV either way. Silica's is 9.9 eV against a measured 8.9 (Afanas'ev and Stesmans, 2000).", "The quick quench leaves defects in some films, such as molecules of water, or silicon with under four anions."], "this_stack": {"electron_barrier_ev": -0.213, "hole_barrier_ev": 3.525, "r2scan_gap_at_one_k_point_ev": 1.116}, "mean_of_all_stacks": {"electron_barrier_ev": -0.324, "hole_barrier_ev": 3.636, "percent_with_a_gap": 93.333}, "partly_crystallised": false, "strongest_bragg_peak_of_the_cations": 0.17, "closest_pair_across_without_hydrogen": {"atoms": "Te–O", "angstrom": 2.96}, "hydrogens_on_no_anion": 0, "quench_ps": 14.7, "structure_from_learned_potential": {"lattice_angstrom": [[12.271, 0.0, 0.0], [-6.135, 10.627, 0.0], [0.0, 0.0, 27.367]], "sites_fractional": [["Mo", 0.1747, 0.7008, 0.0709], ["Te", 0.8426, 0.3671, 0.0047], ["Te", 0.8424, 0.3656, 0.1358], ["Mo", 0.3417, 0.0338, 0.0704], ["Te", 0.0069, 0.6977, 0.0055], ["Te", 0.0077, 0.7002, 0.1363], ["Mo", 0.1751, 0.2013, 0.0706], ["Te", 0.8418, 0.8671, 0.0045], ["Te", 0.8419, 0.8672, 0.1357], ["Mo", 0.343, 0.5338, 0.071], ["Te", 0.0092, 0.2007, 0.0039], ["Te", 0.0088, 0.2008, 0.1361], ["Mo", 0.5105, 0.8665, 0.0711], ["Te", 0.1782, 0.5361, 0.0056], ["Te", 0.174, 0.5334, 0.1353], ["Mo", 0.5085, 0.3662, 0.0699], ["Te", 0.175, 0.0355, 0.0053], ["Te", 0.1745, 0.0335, 0.1358], ["Mo", 0.6747, 0.6998, 0.0705], ["Te", 0.3415, 0.367, 0.0046], ["Te", 0.3429, 0.3661, 0.136], ["Mo", 0.8427, 0.0345, 0.0702], ["Te", 0.5083, 0.6999, 0.0047], ["Te", 0.5085, 0.699, 0.137], ["Mo", 0.6754, 0.199, 0.0702], ["Te", 0.3434, 0.8658, 0.0064], ["Te", 0.3423, 0.8672, 0.1363], ["Mo", 0.841, 0.5324, 0.071], ["Te", 0.5085, 0.1985, 0.0041], ["Te", 0.5087, 0.2001, 0.1356], ["Mo", 0.0083, 0.8668, 0.0703], ["Te", 0.6759, 0.5333, 0.0044], ["Te", 0.6741, 0.5327, 0.136], ["Mo", 0.0091, 0.3666, 0.0699], ["Te", 0.675, 0.0323, 0.0043], ["Te", 0.6766, 0.0337, 0.1362], ["O", 0.3227, 0.3935, 0.6159], ["O", 0.5921, 0.8714, 0.6564], ["O", 0.0439, 0.7861, 0.3528], ["Ga", 0.7475, 0.8183, 0.4303], ["O", 0.8644, 0.2741, 0.7811], ["O", 0.0692, 0.9722, 0.8499], ["O", 0.7477, 0.6165, 0.5064], ["O", 0.7073, 0.3557, 0.5885], ["O", 0.2392, 0.0514, 0.2558], ["O", 0.2491, 0.3413, 0.4088], ["O", 0.263, 0.2963, 0.5096], ["O", 0.8853, 0.2714, 0.5497], ["Ga", 0.5648, 0.3536, 0.7999], ["Ga", 0.179, 0.1427, 0.2828], ["Ga", 0.0398, 0.9279, 0.3715], ["O", 0.0735, 0.4454, 0.4086], ["O", 0.6586, 0.0963, 0.7247], ["O", 0.3404, 0.9437, 0.378], ["O", 0.0249, 0.7283, 0.6675], ["Ga", 0.3068, 0.0902, 0.523], ["O", 0.1865, 0.7353, 0.7593], ["O", 0.1985, 0.1873, 0.6979], ["O", 0.3754, 0.1775, 0.4673], ["O", 0.7941, 0.3271, 0.682], ["Ga", 0.8547, 0.1219, 0.4909], ["Ga", 0.3105, 0.9028, 0.8895], ["Ga", 0.7855, 0.1004, 0.3974], ["Ga", 0.1926, 0.0131, 0.7961], ["Ga", 0.4405, 0.1615, 0.6274], ["O", 0.9657, 0.5281, 0.5019], ["O", 0.241, 0.6883, 0.3347], ["Ga", 0.0928, 0.1625, 0.5239], ["O", 0.8548, 0.512, 0.8864], ["O", 0.5635, 0.1158, 0.6273], ["Ga", 0.3656, 0.1081, 0.4051], ["O", 0.977, 0.184, 0.8599], ["O", 0.2951, 0.309, 0.2947], ["Ga", 0.9946, 0.5376, 0.4297], ["O", 0.9236, 0.6731, 0.585], ["Ga", 0.1733, 0.2852, 0.6521], ["Ga", 0.6423, 0.2069, 0.4641], ["O", 0.409, 0.3614, 0.7905], ["Ga", 0.0831, 0.1266, 0.8494], ["O", 0.8948, 0.6487, 0.7636], ["O", 0.1043, 0.2133, 0.5889], ["Ga", 0.9038, 0.6418, 0.5189], ["O", 0.5028, 0.3334, 0.8719], ["O", 0.9933, 0.4931, 0.6124], ["Ga", 0.3595, 0.3843, 0.354], ["O", 0.2894, 0.7502, 0.8593], ["O", 0.5146, 0.4618, 0.467], ["O", 0.66, 0.3587, 0.4839], ["O", 0.3117, 0.0003, 0.8357], ["O", 0.5912, 0.2095, 0.8016], ["O", 0.6901, 0.5212, 0.8127], ["Ga", 0.9436, 0.1078, 0.308], ["O", 0.7686, 0.1148, 0.6168], ["O", 0.0458, 0.0357, 0.3248], ["Ga", 0.5877, 0.3546, 0.5442], ["Ga", 0.0383, 0.4035, 0.7724], ["Ga", 0.3714, 0.3626, 0.8568], ["Ga", 0.3582, 0.5679, 0.6796], ["Ga", 0.0398, 0.8355, 0.8862], ["O", 0.1711, 0.153, 0.7921], ["O", 0.048, 0.7861, 0.4986], ["O", 0.5657, 0.4844, 0.567], ["Ga", 0.8595, 0.6113, 0.8349], ["O", 0.0567, 0.4893, 0.7178], ["O", 0.6044, 0.7393, 0.4779], ["O", 0.4082, 0.2759, 0.384], ["O", 0.8623, 0.74, 0.8839], ["Ga", 0.4286, 0.8173, 0.6345], ["O", 0.657, 0.3787, 0.7381], ["Ga", 0.1537, 0.3755, 0.8681], ["O", 0.1695, 0.4751, 0.549], ["Ga", 0.2837, 0.4172, 0.5526], ["O", 0.6099, 0.1252, 0.5259], ["O", 0.176, 0.0044, 0.4147], ["Ga", 0.0623, 0.6675, 0.6114], ["Ga", 0.9336, 0.1736, 0.5961], ["Ga", 0.6943, 0.3895, 0.6568], ["O", 0.1351, 0.0373, 0.5192], ["O", 0.766, 0.6116, 0.3179], ["O", 0.4013, 0.6732, 0.736], ["O", 0.5233, 0.9278, 0.4645], ["O", 0.5318, 0.1261, 0.4147], ["O", 0.2798, 0.0467, 0.6372], ["Ga", 0.5641, 0.5913, 0.5144], ["O", 0.4474, 0.8399, 0.5687], ["O", 0.0082, 0.2722, 0.6548], ["O", 0.2497, 0.485, 0.3322], ["O", 0.5179, 0.6083, 0.655], ["Ga", 0.4438, 0.0607, 0.7906], ["Ga", 0.3472, 0.7915, 0.7364], ["Ga", 0.4915, 0.9547, 0.3995], ["O", 0.8085, 0.8109, 0.654], ["O", 0.5096, 0.7194, 0.8359], ["O", 0.1572, 0.3672, 0.7979], ["O", 0.1099, 0.9212, 0.7395], ["O", 0.7487, 0.5558, 0.6712], ["Ga", 0.9668, 0.3947, 0.6675], ["Ga", 0.4736, 0.9599, 0.5238], ["Ga", 0.192, 0.3819, 0.2734], ["O", 0.3742, 0.8812, 0.6818], ["Ga", 0.4729, 0.8406, 0.8512], ["Ga", 0.3616, 0.3181, 0.4515], ["O", 0.9446, 0.187, 0.3676], ["O", 0.8061, 0.2646, 0.8832], ["Ga", 0.8648, 0.7058, 0.6421], ["O", 0.3431, 0.4931, 0.8746], ["O", 0.8472, 0.5498, 0.4214], ["O", 0.9072, 0.0634, 0.5421], ["O", 0.4772, 0.9516, 0.8956], ["O", 0.0248, 0.2103, 0.4704], ["Ga", 0.385, 0.6533, 0.3435], ["Ga", 0.1961, 0.7676, 0.497], ["O", 0.314, 0.6447, 0.631], ["O", 0.0423, 0.7339, 0.8371], ["Ga", 0.1111, 0.5179, 0.3416], ["Ga", 0.9458, 0.4363, 0.8834], ["Ga", 0.6413, 0.0407, 0.6612], ["Ga", 0.8894, 0.6235, 0.3567], ["Ga", 0.7272, 0.5613, 0.7421], ["O", 0.3164, 0.9448, 0.5117], ["Ga", 0.663, 0.9038, 0.3206], ["O", 0.7043, 0.649, 0.4138], ["O", 0.3136, 0.7044, 0.492], ["O", 0.4152, 0.5801, 0.5402], ["O", 0.1395, 0.7032, 0.4321], ["Ga", 0.8314, 0.1667, 0.8368], ["Ga", 0.2284, 0.0522, 0.6975], ["O", 0.1728, 0.87, 0.9248], ["O", 0.6249, 0.6324, 0.7378], ["Ga", 0.0499, 0.7493, 0.7341], ["O", 0.2555, 0.4119, 0.7047], ["O", 0.0588, 0.4254, 0.2819], ["Ga", 0.1948, 0.7854, 0.3724], ["O", 0.6399, 0.0144, 0.3609], ["Ga", 0.6434, 0.9752, 0.7672], ["Ga", 0.4659, 0.7545, 0.4618], ["O", 0.1804, 0.7097, 0.5641], ["Ga", 0.0057, 0.4421, 0.5484], ["O", 0.7819, 0.9869, 0.4434], ["O", 0.04, 0.5049, 0.8236], ["O", 0.0718, 0.4212, 0.9103], ["O", 0.4803, 0.558, 0.3467], ["Ga", 0.4936, 0.4595, 0.6279], ["Ga", 0.1481, 0.6742, 0.8229], ["O", 0.7899, 0.204, 0.4487], ["O", 0.2137, 0.2605, 0.8846], ["O", 0.5034, 0.7796, 0.2954], ["O", 0.5182, 0.3294, 0.6523], ["Ga", 0.2493, 0.3014, 0.7549], ["Ga", 0.6578, 0.7636, 0.6816], ["O", 0.665, 0.8508, 0.7443], ["Ga", 0.3055, 0.6521, 0.5577], ["O", 0.346, 0.0926, 0.7488], ["O", 0.6966, 0.0142, 0.8287], ["O", 0.7915, 0.0103, 0.2824], ["Ga", 0.7121, 0.2067, 0.5805], ["O", 0.9771, 0.5394, 0.3549], ["O", 0.4643, 0.9135, 0.7842], ["O", 0.9304, 0.8846, 0.4263], ["Ga", 0.7253, 0.2676, 0.747], ["Ga", 0.6548, 0.6405, 0.3503], ["O", 0.7084, 0.8142, 0.3601], ["Ga", 0.0837, 0.3028, 0.4145], ["O", 0.0702, 0.2062, 0.2634], ["Ga", 0.5477, 0.6983, 0.7742], ["O", 0.2863, 0.4861, 0.2243], ["O", 0.4368, 0.2052, 0.562], ["Ga", 0.0646, 0.9249, 0.4681], ["Ga", 0.6923, 0.5149, 0.4502], ["O", 0.4491, 0.7676, 0.3947], ["H", 0.2812, 0.5614, 0.2279], ["H", 0.972, 0.3807, 0.2723], ["H", 0.3247, 0.1063, 0.2456], ["H", 0.4605, 0.8142, 0.2772], ["H", 0.8224, 0.6867, 0.9119], ["H", 0.5715, 0.3976, 0.8909], ["H", 0.3954, 0.5777, 0.8599], ["H", 0.7291, 0.2652, 0.8761]]}, "structure_after_r2scan": {"lattice_angstrom": [[12.271, 0.0, 0.0], [-6.135, 10.627, 0.0], [0.0, 0.0, 27.367]], "sites_fractional": [["Mo", 0.1709, 0.7364, 0.0725], ["Te", 0.84, 0.4019, 0.007], ["Te", 0.8398, 0.401, 0.1371], ["Mo", 0.3395, 0.0716, 0.0718], ["Te", 0.0036, 0.7338, 0.0072], ["Te", 0.0046, 0.7356, 0.1386], ["Mo", 0.171, 0.235, 0.0712], ["Te", 0.8399, 0.9035, 0.0069], ["Te", 0.8393, 0.9029, 0.1376], ["Mo", 0.3411, 0.571, 0.072], ["Te", 0.0054, 0.2355, 0.0052], ["Te", 0.0076, 0.2375, 0.1379], ["Mo", 0.5105, 0.9027, 0.0729], ["Te", 0.1746, 0.5726, 0.0063], ["Te", 0.1726, 0.5702, 0.1367], ["Mo", 0.5082, 0.4018, 0.0708], ["Te", 0.1718, 0.0689, 0.0057], ["Te", 0.1724, 0.0708, 0.1375], ["Mo", 0.6715, 0.7346, 0.0721], ["Te", 0.3395, 0.4029, 0.006], ["Te", 0.3408, 0.401, 0.1362], ["Mo", 0.8401, 0.0715, 0.0723], ["Te", 0.507, 0.7366, 0.0059], ["Te", 0.5066, 0.7346, 0.1387], ["Mo", 0.6712, 0.2328, 0.0718], ["Te", 0.3424, 0.9026, 0.0089], ["Te", 0.3406, 0.9042, 0.1375], ["Mo", 0.8382, 0.569, 0.0725], ["Te", 0.5066, 0.2345, 0.0053], ["Te", 0.5064, 0.2364, 0.1376], ["Mo", 0.0069, 0.9024, 0.0723], ["Te", 0.6742, 0.5701, 0.0057], ["Te", 0.6714, 0.5678, 0.1379], ["Mo", 0.0083, 0.4024, 0.0714], ["Te", 0.6733, 0.068, 0.0057], ["Te", 0.6743, 0.0699, 0.1388], ["O", 0.3225, 0.3849, 0.6152], ["O", 0.5929, 0.863, 0.6549], ["O", 0.0433, 0.7787, 0.3527], ["Ga", 0.7475, 0.8101, 0.4294], ["O", 0.865, 0.2692, 0.7812], ["O", 0.0687, 0.9678, 0.8497], ["O", 0.747, 0.6089, 0.5062], ["O", 0.7062, 0.3475, 0.5887], ["O", 0.2432, 0.0403, 0.2639], ["O", 0.2477, 0.3309, 0.4091], ["O", 0.2635, 0.2875, 0.5094], ["O", 0.886, 0.2652, 0.5502], ["Ga", 0.565, 0.3461, 0.7987], ["Ga", 0.1836, 0.1394, 0.2822], ["Ga", 0.0404, 0.9218, 0.3706], ["O", 0.0704, 0.4358, 0.4098], ["O", 0.6614, 0.0897, 0.7241], ["O", 0.339, 0.9348, 0.3787], ["O", 0.0268, 0.7227, 0.6672], ["Ga", 0.3065, 0.0818, 0.5226], ["O", 0.1884, 0.7302, 0.7593], ["O", 0.1983, 0.1804, 0.6976], ["O", 0.3754, 0.1685, 0.467], ["O", 0.7946, 0.3188, 0.6811], ["Ga", 0.854, 0.1115, 0.4897], ["Ga", 0.3122, 0.9011, 0.8917], ["Ga", 0.7859, 0.0924, 0.396], ["Ga", 0.1914, 0.0073, 0.7969], ["Ga", 0.4403, 0.1529, 0.6274], ["O", 0.9653, 0.5204, 0.5021], ["O", 0.2371, 0.6767, 0.3357], ["Ga", 0.0925, 0.154, 0.5234], ["O", 0.8565, 0.5066, 0.8855], ["O", 0.5633, 0.1072, 0.6271], ["Ga", 0.3655, 0.0999, 0.4046], ["O", 0.9804, 0.1835, 0.8587], ["O", 0.2989, 0.3069, 0.2936], ["Ga", 0.9935, 0.5296, 0.4301], ["O", 0.9235, 0.6645, 0.5847], ["Ga", 0.1733, 0.2774, 0.6516], ["Ga", 0.6423, 0.1987, 0.4637], ["O", 0.4102, 0.3556, 0.7892], ["Ga", 0.0843, 0.1227, 0.8499], ["O", 0.8963, 0.6431, 0.7628], ["O", 0.104, 0.2061, 0.5881], ["Ga", 0.9034, 0.6343, 0.5186], ["O", 0.5006, 0.321, 0.869], ["O", 0.9953, 0.4865, 0.6124], ["Ga", 0.358, 0.3767, 0.354], ["O", 0.2895, 0.7468, 0.8604], ["O", 0.5138, 0.4534, 0.4665], ["O", 0.659, 0.35, 0.4839], ["O", 0.3113, 0.9935, 0.8355], ["O", 0.5919, 0.2026, 0.7999], ["O", 0.6917, 0.5132, 0.8112], ["Ga", 0.9474, 0.1035, 0.3072], ["O", 0.7682, 0.1061, 0.6164], ["O", 0.0492, 0.0329, 0.3252], ["Ga", 0.5872, 0.3458, 0.5443], ["Ga", 0.0386, 0.3992, 0.7727], ["Ga", 0.3737, 0.3571, 0.856], ["Ga", 0.3578, 0.5612, 0.6792], ["Ga", 0.0387, 0.8311, 0.8867], ["O", 0.1715, 0.1483, 0.792], ["O", 0.0477, 0.7786, 0.4987], ["O", 0.5637, 0.4751, 0.5663], ["Ga", 0.8607, 0.6066, 0.8349], ["O", 0.0562, 0.4833, 0.7175], ["O", 0.604, 0.7317, 0.4772], ["O", 0.4069, 0.2668, 0.3836], ["O", 0.8615, 0.7357, 0.8811], ["Ga", 0.4292, 0.8098, 0.6338], ["O", 0.659, 0.3721, 0.7364], ["Ga", 0.1595, 0.375, 0.8677], ["O", 0.1701, 0.4675, 0.5484], ["Ga", 0.2835, 0.4088, 0.5521], ["O", 0.611, 0.1168, 0.5256], ["O", 0.176, 0.9971, 0.4142], ["Ga", 0.063, 0.6604, 0.6112], ["Ga", 0.933, 0.1662, 0.5956], ["Ga", 0.6939, 0.382, 0.6577], ["O", 0.1348, 0.029, 0.5185], ["O", 0.7637, 0.6012, 0.319], ["O", 0.402, 0.667, 0.7352], ["O", 0.5229, 0.9193, 0.4637], ["O", 0.5319, 0.1185, 0.4143], ["O", 0.2797, 0.0385, 0.6377], ["Ga", 0.5638, 0.5837, 0.5137], ["O", 0.4469, 0.8325, 0.5682], ["O", 0.0087, 0.265, 0.6542], ["O", 0.2461, 0.4731, 0.3352], ["O", 0.5173, 0.6002, 0.6546], ["Ga", 0.4431, 0.0537, 0.791], ["Ga", 0.3488, 0.7861, 0.7364], ["Ga", 0.4913, 0.9469, 0.3985], ["O", 0.8087, 0.8033, 0.6542], ["O", 0.5095, 0.7155, 0.8348], ["O", 0.1601, 0.3652, 0.7969], ["O", 0.1105, 0.9153, 0.7397], ["O", 0.7494, 0.5492, 0.6705], ["Ga", 0.967, 0.387, 0.6675], ["Ga", 0.4741, 0.9519, 0.5229], ["Ga", 0.1956, 0.3801, 0.2733], ["O", 0.3774, 0.8754, 0.6814], ["Ga", 0.4706, 0.8345, 0.8515], ["Ga", 0.3614, 0.3091, 0.4511], ["O", 0.9462, 0.1808, 0.3675], ["O", 0.8122, 0.2621, 0.8847], ["Ga", 0.8666, 0.6995, 0.6418], ["O", 0.3482, 0.4896, 0.872], ["O", 0.8469, 0.5435, 0.4223], ["O", 0.9058, 0.0553, 0.5416], ["O", 0.4796, 0.9505, 0.8941], ["O", 0.0246, 0.2022, 0.4701], ["Ga", 0.381, 0.6443, 0.3417], ["Ga", 0.1959, 0.7597, 0.4965], ["O", 0.3146, 0.6377, 0.63], ["O", 0.0435, 0.731, 0.8368], ["Ga", 0.1078, 0.507, 0.3425], ["Ga", 0.9509, 0.4347, 0.8846], ["Ga", 0.6414, 0.0322, 0.661], ["Ga", 0.889, 0.6162, 0.3571], ["Ga", 0.7287, 0.5554, 0.7417], ["O", 0.3167, 0.9368, 0.5108], ["Ga", 0.6628, 0.8953, 0.3195], ["O", 0.7027, 0.6402, 0.4135], ["O", 0.3141, 0.6971, 0.491], ["O", 0.4149, 0.5719, 0.5396], ["O", 0.1383, 0.6956, 0.4319], ["Ga", 0.8322, 0.1629, 0.8377], ["Ga", 0.2295, 0.0464, 0.6982], ["O", 0.1735, 0.8724, 0.9249], ["O", 0.6267, 0.6271, 0.7374], ["Ga", 0.0517, 0.7438, 0.7342], ["O", 0.2552, 0.4052, 0.7036], ["O", 0.0558, 0.413, 0.2837], ["Ga", 0.1938, 0.7773, 0.3718], ["O", 0.6395, 0.005, 0.3604], ["Ga", 0.6444, 0.9697, 0.7676], ["Ga", 0.4654, 0.7462, 0.46], ["O", 0.1793, 0.7003, 0.5631], ["Ga", 0.0066, 0.4352, 0.5485], ["O", 0.7829, 0.9789, 0.4422], ["O", 0.0401, 0.5014, 0.8231], ["O", 0.0818, 0.4255, 0.9097], ["O", 0.4786, 0.5493, 0.3473], ["Ga", 0.4931, 0.4517, 0.6276], ["Ga", 0.1493, 0.6708, 0.8237], ["O", 0.7887, 0.1939, 0.4481], ["O", 0.2161, 0.258, 0.8835], ["O", 0.5046, 0.7688, 0.2955], ["O", 0.5177, 0.3214, 0.6518], ["Ga", 0.249, 0.2962, 0.7548], ["Ga", 0.6576, 0.756, 0.6816], ["O", 0.664, 0.845, 0.7434], ["Ga", 0.3063, 0.6447, 0.5567], ["O", 0.3474, 0.0875, 0.7488], ["O", 0.6991, 0.0099, 0.8286], ["O", 0.7939, 0.0049, 0.2832], ["Ga", 0.712, 0.1991, 0.5805], ["O", 0.9752, 0.5311, 0.3557], ["O", 0.4651, 0.9077, 0.7836], ["O", 0.9302, 0.8757, 0.4257], ["Ga", 0.7263, 0.2601, 0.7466], ["Ga", 0.6523, 0.6323, 0.3501], ["O", 0.7093, 0.8067, 0.3598], ["Ga", 0.083, 0.2942, 0.414], ["O", 0.0749, 0.2023, 0.2631], ["Ga", 0.5488, 0.6929, 0.7738], ["O", 0.2983, 0.509, 0.2334], ["O", 0.4366, 0.1958, 0.5619], ["Ga", 0.065, 0.9165, 0.4672], ["Ga", 0.6912, 0.5068, 0.4501], ["O", 0.4488, 0.76, 0.3931], ["H", 0.2529, 0.5492, 0.2217], ["H", 0.9744, 0.3788, 0.2687], ["H", 0.3251, 0.0867, 0.2489], ["H", 0.4944, 0.7448, 0.2614], ["H", 0.8137, 0.6908, 0.9096], ["H", 0.5643, 0.3679, 0.8933], ["H", 0.4021, 0.5751, 0.8583], ["H", 0.7341, 0.2628, 0.8809]]}, "definitions": "The barrier for holes is the channel's valence edge less the insulator's, and that for electrons is the insulator's conduction edge less the channel's. By our own rule, the glass's valence edge passes over one filled level for every 20 anions, which in oxides usually puts it 0.2 to 0.7 eV under the highest, and with nitrogen can put it further. Its conduction edge passes over up to as many empty levels that are spread over fewer than ten atoms.", "run_times": ["r²SCAN and HSE06 on the channel in our DFT code, 2 runs (3 to 12 atoms): 17 to 235 s each on 16 vCPUs (AMD EPYC, Intel Xeon).", "melt, quench and vibrations of the glass with PET-MAD, 6 runs (125 atoms): 2,142 to 2,286 s each on 4 vCPUs (AMD EPYC).", "r²SCAN relaxation of the glass in our DFT code, 6 runs (125 atoms): 135 to 645 s each on 16 vCPUs (AMD EPYC, Intel Xeon).", "levels of the glass in our DFT code, once with HSE06 and twice with dielectric-dependent PBE0, 6 runs (125 atoms): 434 to 827 s each on 16 vCPUs (AMD EPYC).", "melt and quench of the film with PET-MAD, 16 runs (182 atoms): 2,116 to 4,493 s each on 4 vCPUs (AMD EPYC).", "relaxation of the sheet on the film with PET-MAD and D3, 16 runs (218 atoms): 490 to 1,117 s each on 4 vCPUs (AMD EPYC).", "r²SCAN+rVV10 relaxation of the stack in our DFT code, 15 runs (218 atoms): 106 to 321 s each on 16 vCPUs (AMD EPYC, Intel Xeon).", "r²SCAN+rVV10 relaxation of the stack in our DFT code, with no result as it stopped with an error, 2 runs: 281 to 471 s each on 16 vCPUs (AMD EPYC, Intel Xeon)."]}